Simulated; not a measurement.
{"what": "The passage of one Ta atom through monolayer h-BN with a four-atom hole (one N and its three neighbours).", "series": ["Metals through monolayer h-BN with a four-atom hole (one N and its three neighbours) (the metal changes)", "Ta through openings in monolayer h-BN (the opening changes)"], "method": "Plane-wave PAW DFT in our DFT code, with a smooth cutoff about 510 eV, Gaussian smearing of 0.01 eV, a dipole correction and a search for lower electronic states at each minimum and top. Structures, and every value that names no other method, are from r²SCAN+rVV10 on Γ alone, at its own lattice constant. The values of HSE06+rVV10, rev-vdW-DF2, RPBE are single points at those structures, and not their own minima or saddles. HSE06's rVV10 has our DFT code's own fitted damping. RPBE has no dispersion. The periodic cell is neutral, with one guest, and the sheet free-standing, with no substrate, metal film or field. Energies are static, with no zero-point or thermal terms, and with collinear spin and no spin–orbit coupling.", "search": "The learned potential PET-MAD-S 1.6 proposed the structures: it dropped the atom on up to ten spots of each face (or of one, where they're alike) and put it at 16 random places in the sheet, all within 3.1 Å of the defect's middle. The minima and tops given here were then relaxed in r²SCAN+rVV10, with every atom free and the cell fixed, the tops by a climbing elastic band. The atom was also dropped into the widest channel in r²SCAN+rVV10 itself. The path is the lowest over all those hops, which may be joined through copies by symmetry. Hops that looked far lower than the highest weren't climbed. No path was tried on which the atom stays behind in place of one of the sheet's, so a lower route may exist.", "lab_check": "The barriers are unchecked, as we found no measured one for a metal's passage through a known opening. Against related measurements, mostly on supported sheets or bulk crystals, r²SCAN+rVV10 missed two of our marks. Taking a top under the free atom's energy plus 0.3 eV as passable, it gave 4 of 5 reported outcomes (3 of them inferred with DFT's help), but not the only one that was blocked, Au at bilayer silica. For K on graphene it gave a binding 46% (0.46 eV) stronger, and a height just over 7% lower, than those on graphite, against marks of 25% and 7%. It met our marks on 6 bond lengths in graphene's holes (1.2% off on average; 4 are EXAFS fits of N-doped carbon powders) and on adatoms' sites and magnetism (5 of 6 right, but not Co's site).", "known_errors": "The search can miss a lower path or minimum. A second one, with other random starts and twice the effort, moved 5 of 58 random cases' barriers by over 0.1 eV: one down by 0.4 eV (53%), and four up by 8 to 14%. Another learned potential led DFT to a barrier over 0.1 eV lower in 2 of 27 (by 4 to 5%), and to such a deeper minimum in 1 of 28 (by 7% of its binding). Cells about twice as large moved 10 barriers by 0.05 eV on average (1.5% of their mean, but 45% of the smallest), and their binding energies by up to 7%, though the cases that depend most on the k-mesh weren't among them. In 4 cases VASP, on the same structures, differed by up to 0.02 eV in the barrier (at most 8%) and up to 0.13 eV in the binding energy (29% of that one).", "definitions": "A minimum counts if the guest has pulled none of the sheet's atoms from its place and lies within 3.9 Å of the defect's axis, or else only where no other was found. A landing is the lowest such one that an atom dropped from that side relaxed into, which can lie within the sheet, or at which the proposed paths stopped at over 0.5 Å from the middle on that side, if the way from there has the same top. A barrier is the path's top over that landing, so it leaves out the energy to get away again afterwards. The binding energy is the free atom's and the empty sheet's, less that of the deepest minimum that counts, which needn't lie on the path. A height is over the sheet's middle plane, as that lies about the atom. The solid metal is bcc Ta.", "empty_sheet": {"cell": "B33N35", "unstrained_lattice_constant_A": 2.499, "faces_are_alike": true, "widest_straight_channel_radius_to_the_nuclei_A": 2.3, "buckling_A": 0.0, "cell_moment_muB": {"r²SCAN+rVV10": 0.0, "HSE06+rVV10": 0.0, "rev-vdW-DF2": 0.0, "RPBE": 0.0}, "highest_filled_and_lowest_empty_level_from_the_upper_vacuum_eV": {"r²SCAN+rVV10": [-5.93, -3.62], "HSE06+rVV10": [-6.51, -3.04]}, "about": "This is the lowest form that was found from starts near the plain cut. One whose atoms have hopped to other sites could be lower.", "largest_move_as_the_opening_relaxed_A": 0.48}, "free_atom_moment_muB": {"r²SCAN+rVV10": 3.0, "HSE06+rVV10": 3.0, "rev-vdW-DF2": 3.0, "RPBE": 3.0}, "outcome": "From above the atom relaxes as far as it does from below, so no barrier was found on the way in. What holds it back is the depth of its minimum. In r²SCAN+rVV10 the opening holds the atom 13.6 eV more tightly than the perfect sheet does, so getting away costs more than passing.", "energies": {"barrier_from_above_eV": {"r²SCAN+rVV10": 0.0}, "binding_energy_eV": {"r²SCAN+rVV10": 14.38, "HSE06+rVV10": 14.24, "rev-vdW-DF2": 12.97, "RPBE": 11.9}, "deepest_minimum_over_the_solid_metal_eV": {"r²SCAN+rVV10": -6.07}, "deepest_minimum_over_an_adatom_on_the_perfect_sheet_eV": {"r²SCAN+rVV10": -13.57, "HSE06+rVV10": -13.55, "rev-vdW-DF2": -12.3, "RPBE": -11.8}}, "agreement": {"binding_energy": "The 4 functionals span 2.48 eV (17% of r²SCAN+rVV10's value), and agree on the sign."}, "landing_from_above": {"height_A": 0.0, "nearest_neighbours_A": {"N": [1.97, 1.97, 2.41, 2.42], "B": [2.63, 2.63]}, "guest_hirshfeld_moment_muB": 0.99, "guest_bader_charge_e": 2.2, "largest_move_of_a_sheet_atom_A": 0.63, "cell_moment_muB": {"r²SCAN+rVV10": 1.0, "HSE06+rVV10": 1.0, "rev-vdW-DF2": 1.0, "RPBE": 1.0}, "highest_filled_and_lowest_empty_level_from_the_upper_vacuum_eV": {"r²SCAN+rVV10": [-5.9, -4.64], "HSE06+rVV10": [-6.41, -4.41]}}, "structures": {"about": "Cartesian positions in Å, from r²SCAN+rVV10, of the guest and of 24 of the sheet's atoms about its way.", "cell": [[14.996, 0.0, 0.0], [-7.498, 12.987, 0.0], [0.0, 0.0, 14.0]], "empty": ["B -2.51 2.80 0.00", "N -1.40 1.83 0.00", "N -2.48 4.26 0.00", "B 1.17 -3.57 0.00", "N 0.89 -2.13 0.00", "N 2.29 0.29 0.00", "B 0.00 2.41 0.00", "N 1.40 1.83 0.00", "N 0.00 4.07 0.00", "B 2.09 -1.20 0.00", "N 3.52 -2.03 0.00", "B 3.68 0.77 0.00", "B 2.51 2.80 0.00", "N 3.78 2.18 0.00", "N -4.93 0.02 0.00", "B -4.88 -1.41 0.00", "N -3.52 -2.03 0.00", "B -3.68 0.77 0.00", "N -2.29 0.29 0.00", "N -3.78 2.18 0.00", "B -1.17 -3.57 0.00", "N 0.00 -4.37 0.00", "B -2.09 -1.20 0.00", "N -0.89 -2.12 0.00"], "landing_from_above": ["Ta -0.54 0.31 0.00", "B -2.51 2.87 -0.03", "N -1.25 2.15 -0.04", "N -2.51 4.32 -0.05", "B 1.25 -3.59 -0.22", "N 1.36 -2.18 -0.42", "N 2.57 -0.09 0.41", "B 0.00 2.88 -0.05", "N 1.15 2.04 -0.06", "N -0.01 4.32 -0.05", "B 2.50 -1.44 -0.01", "N 3.77 -2.18 0.00", "B 3.73 0.71 0.21", "B 2.41 2.79 0.00", "N 3.71 2.14 0.08", "N -4.99 0.01 0.06", "B -4.99 -1.44 0.06", "N -3.75 -2.16 0.05", "B -3.74 0.74 0.04", "N -2.49 0.01 0.04", "N -3.76 2.17 0.00", "B -1.21 -3.48 0.00", "N 0.00 -4.28 -0.09", "B -2.50 -1.44 0.06", "N -1.19 -2.01 0.06"]}, "run_times": ["relaxation with r²SCAN+rVV10 in our DFT code (2 atoms): 4 s on 8 vCPUs (AMD EPYC).", "starting structures, relaxed by the learned potential PET-MAD-S 1.6 (68 atoms): 63 s on 4 vCPUs (AMD EPYC).", "r²SCAN+rVV10 relaxations in our DFT code, with searches for lower electronic states, 24 runs (68 to 69 atoms): 26 to 529 s each on 16 vCPUs (AMD EPYC).", "a search for resting places and paths, by the learned potential PET-MAD-S 1.6 (69 atoms): 128 s on 8 vCPUs (Intel Xeon).", "single points in our DFT code, with searches for lower electronic states, by r²SCAN+rVV10, rev-vdW-DF2, RPBE, 3 runs (1 to 69 atoms): 54 to 189 s each on 16 vCPUs (AMD EPYC).", "HSE06+rVV10 single point in our DFT code, started from r²SCAN+rVV10's, with searches for lower electronic states, 3 runs (1 to 69 atoms): 16 to 21 s each on one H200.", "r²SCAN+rVV10 relaxation of the solid metal in our DFT code (1 atoms): 22 s on 8 vCPUs (AMD EPYC)."]}